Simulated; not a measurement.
{"series": "On amorphous GaF₃, one Ga atom takes one Cl after another", "what_changes": "their number", "about": "These values are gathered from the members' own records, and the series may have further members that aren't given here. A pair of members is compared in the methods that have both. The methods disagree on it if two put it in opposite orders, each by more than any stated margin, and it's otherwise too close to tell if one is within that margin. Signs are counted likewise. A percentage is null where the mean size is within the margin. Agreement between methods doesn't show that they're right.", "quantities": [{"quantity": "the energy to take up the last ligand from its acid, in eV", "methods_and_checks": ["A model of a step in thermal atomic layer etching. Materials and reagents are varied systematically, so this pair needn't be a known or workable etch. Each value is the energy of its equation's right side less the left, so a large positive one is a very unfavourable step. What isn't in square brackets is a gas. Each gas is the one written molecule, though some would condense or form dimers, as those of Al and Ga do strongly. Plane-wave PAW DFT, with no zero-point terms. Learned potentials proposed the structures, r²SCAN+rVV10 converged them, and any other method is a single point on those. RPBE has no dispersion term, so can put a state that dispersion binds, as it does a large adsorbed molecule, far too high. This sort missed our check against the temperatures at which chlorosilanes and TiCl₄ begin to etch fluoride powders, which tests only an order. Over 17 cases, the energy of an atom's whole removal from one flat face in r²SCAN+rVV10 put 28 of 38 like pairs (74%) in the measured order, where the mark was 75% and chance gives 50%. Those cases rest on seven slabs, and no other ligand or sort of surface was tested. With two or more ligands on the atom, one search alone can miss a far lower form. "], "members": [{"member": "1", "note": "[surface] + HCl → [Ga with 1 Cl] + HF. Its own record lists a doubt.", "r²SCAN+rVV10": -0.36, "HSE06-D3(BJ)": -0.46, "rev-vdW-DF2": -0.38, "RPBE": -0.33, "ωB97M-V": -0.4}, {"member": "2", "note": "[Ga with 1 Cl] + HCl → [Ga with 2 Cl] + HF. Its own record lists a doubt.", "r²SCAN+rVV10": -0.11, "HSE06-D3(BJ)": -0.21, "rev-vdW-DF2": -0.12, "RPBE": 0.09, "ωB97M-V": -0.1}, {"member": "3", "note": "[Ga with 2 Cl] + HCl → [Ga with 3 Cl] + HF. Its own record lists a doubt.", "r²SCAN+rVV10": 0.05, "HSE06-D3(BJ)": 0.0, "rev-vdW-DF2": 0.04, "RPBE": 0.3, "ωB97M-V": 0.05}], "agreement": {"margin": 0.03, "all methods but RPBE": {"on_each_member's_sign": {"agree": 2, "disagree": 0, "too_close_to_tell": 1}, "on_each_pair's_order": {"agree": 3, "disagree": 0}}, "all methods": {"on_each_member's_sign": {"agree": 1, "disagree": 1, "too_close_to_tell": 1}, "on_each_pair's_order": {"agree": 3, "disagree": 0}}, "HSE06-D3(BJ) against r²SCAN+rVV10": {"on_each_member's_sign": {"agree": 2, "disagree": 0, "too_close_to_tell": 1}, "on_each_pair's_order": {"agree": 3, "disagree": 0}, "mean_difference": -0.0833, "mean_absolute_difference_as_percent_of_the_mean_size": 48.1, "mean_absolute_difference_in_changes_between_members_as_percent_of_their_mean_size": 12.2}, "rev-vdW-DF2 against r²SCAN+rVV10": {"on_each_member's_sign": {"agree": 3, "disagree": 0}, "on_each_pair's_order": {"agree": 3, "disagree": 0}, "mean_difference": -0.0133, "mean_absolute_difference_as_percent_of_the_mean_size": 7.7, "mean_absolute_difference_in_changes_between_members_as_percent_of_their_mean_size": 2.4}, "ωB97M-V against r²SCAN+rVV10": {"on_each_member's_sign": {"agree": 3, "disagree": 0}, "on_each_pair's_order": {"agree": 3, "disagree": 0}, "mean_difference": -0.01, "mean_absolute_difference_as_percent_of_the_mean_size": 9.6, "mean_absolute_difference_in_changes_between_members_as_percent_of_their_mean_size": 12.2}, "RPBE against r²SCAN+rVV10": {"on_each_member's_sign": {"agree": 2, "disagree": 1}, "on_each_pair's_order": {"agree": 3, "disagree": 0}, "mean_difference": 0.16, "mean_absolute_difference_as_percent_of_the_mean_size": 92.3, "mean_absolute_difference_in_changes_between_members_as_percent_of_their_mean_size": 53.7}}}, {"quantity": "the energy for the atom to leave with its ligands, in eV", "methods_and_checks": ["A model of a step in thermal atomic layer etching. Materials and reagents are varied systematically, so this pair needn't be a known or workable etch. Each value is the energy of its equation's right side less the left, so a large positive one is a very unfavourable step. What isn't in square brackets is a gas. Each gas is the one written molecule, though some would condense or form dimers, as those of Al and Ga do strongly. Plane-wave PAW DFT, with no zero-point terms. Learned potentials proposed the structures, r²SCAN+rVV10 converged them, and any other method is a single point on those. RPBE has no dispersion term, so can put a state that dispersion binds, as it does a large adsorbed molecule, far too high. This sort missed our check against the temperatures at which chlorosilanes and TiCl₄ begin to etch fluoride powders, which tests only an order. Over 17 cases, the energy of an atom's whole removal from one flat face in r²SCAN+rVV10 put 28 of 38 like pairs (74%) in the measured order, where the mark was 75% and chance gives 50%. Those cases rest on seven slabs, and no other ligand or sort of surface was tested. With two or more ligands on the atom, one search alone can miss a far lower form. "], "members": [{"member": "1", "note": "[Ga with 1 Cl] → [vacancy] + GaF₂Cl. In r²SCAN+rVV10 the vacancy can heal by 0.1 eV. Its own record lists a doubt.", "r²SCAN+rVV10": 3.04, "HSE06-D3(BJ)": 2.76, "rev-vdW-DF2": 2.43, "RPBE": 1.62, "ωB97M-V": 2.96}, {"member": "2", "note": "[Ga with 2 Cl] → [vacancy] + GaFCl₂. In r²SCAN+rVV10 the vacancy can heal by 0.1 eV. Its own record lists a doubt.", "r²SCAN+rVV10": 2.78, "HSE06-D3(BJ)": 2.52, "rev-vdW-DF2": 2.19, "RPBE": 1.17, "ωB97M-V": 2.67}, {"member": "3", "note": "[Ga with 3 Cl] → [vacancy] + GaCl₃. In r²SCAN+rVV10 the vacancy can heal by 0.1 eV. Its own record lists a doubt.", "r²SCAN+rVV10": 2.37, "HSE06-D3(BJ)": 2.09, "rev-vdW-DF2": 1.8, "RPBE": 0.54, "ωB97M-V": 2.25}], "agreement": {"margin": 0.03, "all methods but RPBE": {"on_each_member's_sign": {"agree": 3, "disagree": 0}, "on_each_pair's_order": {"agree": 3, "disagree": 0}}, "all methods": {"on_each_member's_sign": {"agree": 3, "disagree": 0}, "on_each_pair's_order": {"agree": 3, "disagree": 0}}, "HSE06-D3(BJ) against r²SCAN+rVV10": {"on_each_member's_sign": {"agree": 3, "disagree": 0}, "on_each_pair's_order": {"agree": 3, "disagree": 0}, "mean_difference": -0.273, "mean_absolute_difference_as_percent_of_the_mean_size": 10.0, "mean_absolute_difference_in_changes_between_members_as_percent_of_their_mean_size": 3.0}, "rev-vdW-DF2 against r²SCAN+rVV10": {"on_each_member's_sign": {"agree": 3, "disagree": 0}, "on_each_pair's_order": {"agree": 3, "disagree": 0}, "mean_difference": -0.59, "mean_absolute_difference_as_percent_of_the_mean_size": 21.6, "mean_absolute_difference_in_changes_between_members_as_percent_of_their_mean_size": 6.0}, "ωB97M-V against r²SCAN+rVV10": {"on_each_member's_sign": {"agree": 3, "disagree": 0}, "on_each_pair's_order": {"agree": 3, "disagree": 0}, "mean_difference": -0.103, "mean_absolute_difference_as_percent_of_the_mean_size": 3.8, "mean_absolute_difference_in_changes_between_members_as_percent_of_their_mean_size": 6.0}, "RPBE against r²SCAN+rVV10": {"on_each_member's_sign": {"agree": 3, "disagree": 0}, "on_each_pair's_order": {"agree": 3, "disagree": 0}, "mean_difference": -1.62, "mean_absolute_difference_as_percent_of_the_mean_size": 59.3, "mean_absolute_difference_in_changes_between_members_as_percent_of_their_mean_size": 61.2}}}, {"quantity": "the energy of the whole removal from this site, in eV", "methods_and_checks": ["A model of a step in thermal atomic layer etching. Materials and reagents are varied systematically, so this pair needn't be a known or workable etch. Each value is the energy of its equation's right side less the left, so a large positive one is a very unfavourable step. What isn't in square brackets is a gas. Each gas is the one written molecule, though some would condense or form dimers, as those of Al and Ga do strongly. Plane-wave PAW DFT, with no zero-point terms. Learned potentials proposed the structures, r²SCAN+rVV10 converged them, and any other method is a single point on those. RPBE has no dispersion term, so can put a state that dispersion binds, as it does a large adsorbed molecule, far too high. This sort missed our check against the temperatures at which chlorosilanes and TiCl₄ begin to etch fluoride powders, which tests only an order. Over 17 cases, the energy of an atom's whole removal from one flat face in r²SCAN+rVV10 put 28 of 38 like pairs (74%) in the measured order, where the mark was 75% and chance gives 50%. Those cases rest on seven slabs, and no other ligand or sort of surface was tested. With two or more ligands on the atom, one search alone can miss a far lower form. "], "members": [{"member": "1", "note": "[surface] + HCl → [vacancy] + GaF₂Cl + HF. In r²SCAN+rVV10 the vacancy can heal by 0.1 eV. Its own record lists a doubt.", "r²SCAN+rVV10": 2.69, "HSE06-D3(BJ)": 2.31, "rev-vdW-DF2": 2.05, "RPBE": 1.29, "ωB97M-V": 2.55}, {"member": "2", "note": "[surface] + 2 HCl → [vacancy] + GaFCl₂ + 2 HF. In r²SCAN+rVV10 the vacancy can heal by 0.1 eV. Its own record lists a doubt.", "r²SCAN+rVV10": 2.31, "HSE06-D3(BJ)": 1.86, "rev-vdW-DF2": 1.69, "RPBE": 0.93, "ωB97M-V": 2.16}, {"member": "3", "note": "[surface] + 3 HCl → [vacancy] + GaCl₃ + 3 HF. In r²SCAN+rVV10 the vacancy can heal by 0.1 eV. Its own record lists a doubt.", "r²SCAN+rVV10": 1.96, "HSE06-D3(BJ)": 1.43, "rev-vdW-DF2": 1.34, "RPBE": 0.6, "ωB97M-V": 1.8}], "agreement": {"margin": 0.03, "all methods but RPBE": {"on_each_member's_sign": {"agree": 3, "disagree": 0}, "on_each_pair's_order": {"agree": 3, "disagree": 0}}, "all methods": {"on_each_member's_sign": {"agree": 3, "disagree": 0}, "on_each_pair's_order": {"agree": 3, "disagree": 0}}, "HSE06-D3(BJ) against r²SCAN+rVV10": {"on_each_member's_sign": {"agree": 3, "disagree": 0}, "on_each_pair's_order": {"agree": 3, "disagree": 0}, "mean_difference": -0.453, "mean_absolute_difference_as_percent_of_the_mean_size": 19.5, "mean_absolute_difference_in_changes_between_members_as_percent_of_their_mean_size": 20.5}, "rev-vdW-DF2 against r²SCAN+rVV10": {"on_each_member's_sign": {"agree": 3, "disagree": 0}, "on_each_pair's_order": {"agree": 3, "disagree": 0}, "mean_difference": -0.627, "mean_absolute_difference_as_percent_of_the_mean_size": 27.0, "mean_absolute_difference_in_changes_between_members_as_percent_of_their_mean_size": 2.7}, "ωB97M-V against r²SCAN+rVV10": {"on_each_member's_sign": {"agree": 3, "disagree": 0}, "on_each_pair's_order": {"agree": 3, "disagree": 0}, "mean_difference": -0.15, "mean_absolute_difference_as_percent_of_the_mean_size": 6.5, "mean_absolute_difference_in_changes_between_members_as_percent_of_their_mean_size": 2.7}, "RPBE against r²SCAN+rVV10": {"on_each_member's_sign": {"agree": 3, "disagree": 0}, "on_each_pair's_order": {"agree": 3, "disagree": 0}, "mean_difference": -1.38, "mean_absolute_difference_as_percent_of_the_mean_size": 59.5, "mean_absolute_difference_in_changes_between_members_as_percent_of_their_mean_size": 5.5}}}, {"quantity": "the energy to take up the last ligand from another reagent, in eV", "methods_and_checks": ["A model of a step in thermal atomic layer etching. Materials and reagents are varied systematically, so this pair needn't be a known or workable etch. Each value is the energy of its equation's right side less the left, so a large positive one is a very unfavourable step. What isn't in square brackets is a gas. Each gas is the one written molecule, though some would condense or form dimers, as those of Al and Ga do strongly. Plane-wave PAW DFT, with no zero-point terms. Learned potentials proposed the structures, r²SCAN+rVV10 converged them, and any other method is a single point on those. RPBE has no dispersion term, so can put a state that dispersion binds, as it does a large adsorbed molecule, far too high. This sort missed our check against the temperatures at which chlorosilanes and TiCl₄ begin to etch fluoride powders, which tests only an order. Over 17 cases, the energy of an atom's whole removal from one flat face in r²SCAN+rVV10 put 28 of 38 like pairs (74%) in the measured order, where the mark was 75% and chance gives 50%. Those cases rest on seven slabs, and no other ligand or sort of surface was tested. With two or more ligands on the atom, one search alone can miss a far lower form. "], "members": [{"member": "1", "note": "[surface] + SiCl₄ → [Ga with 1 Cl] + SiFCl₃. Its own record lists a doubt.", "r²SCAN+rVV10": -0.9, "HSE06-D3(BJ)": -0.89, "rev-vdW-DF2": -0.86, "RPBE": -0.79, "ωB97M-V": -0.92}, {"member": "2", "note": "[Ga with 1 Cl] + SiCl₄ → [Ga with 2 Cl] + SiFCl₃. Its own record lists a doubt.", "r²SCAN+rVV10": -0.66, "HSE06-D3(BJ)": -0.64, "rev-vdW-DF2": -0.6, "RPBE": -0.38, "ωB97M-V": -0.63}, {"member": "3", "note": "[Ga with 2 Cl] + SiCl₄ → [Ga with 3 Cl] + SiFCl₃. Its own record lists a doubt.", "r²SCAN+rVV10": -0.49, "HSE06-D3(BJ)": -0.43, "rev-vdW-DF2": -0.44, "RPBE": -0.16, "ωB97M-V": -0.47}], "agreement": {"margin": 0.03, "all methods but RPBE": {"on_each_member's_sign": {"agree": 3, "disagree": 0}, "on_each_pair's_order": {"agree": 3, "disagree": 0}}, "all methods": {"on_each_member's_sign": {"agree": 3, "disagree": 0}, "on_each_pair's_order": {"agree": 3, "disagree": 0}}, "HSE06-D3(BJ) against r²SCAN+rVV10": {"on_each_member's_sign": {"agree": 3, "disagree": 0}, "on_each_pair's_order": {"agree": 3, "disagree": 0}, "mean_difference": 0.03, "mean_absolute_difference_as_percent_of_the_mean_size": 4.4, "mean_absolute_difference_in_changes_between_members_as_percent_of_their_mean_size": 12.2}, "rev-vdW-DF2 against r²SCAN+rVV10": {"on_each_member's_sign": {"agree": 3, "disagree": 0}, "on_each_pair's_order": {"agree": 3, "disagree": 0}, "mean_difference": 0.05, "mean_absolute_difference_as_percent_of_the_mean_size": 7.3, "mean_absolute_difference_in_changes_between_members_as_percent_of_their_mean_size": 4.9}, "ωB97M-V against r²SCAN+rVV10": {"on_each_member's_sign": {"agree": 3, "disagree": 0}, "on_each_pair's_order": {"agree": 3, "disagree": 0}, "mean_difference": 0.01, "mean_absolute_difference_as_percent_of_the_mean_size": 3.4, "mean_absolute_difference_in_changes_between_members_as_percent_of_their_mean_size": 12.2}, "RPBE against r²SCAN+rVV10": {"on_each_member's_sign": {"agree": 3, "disagree": 0}, "on_each_pair's_order": {"agree": 3, "disagree": 0}, "mean_difference": 0.24, "mean_absolute_difference_as_percent_of_the_mean_size": 35.1, "mean_absolute_difference_in_changes_between_members_as_percent_of_their_mean_size": 53.7}}}, {"quantity": "the energy of the whole removal from this site by that reagent, in eV", "methods_and_checks": ["A model of a step in thermal atomic layer etching. Materials and reagents are varied systematically, so this pair needn't be a known or workable etch. Each value is the energy of its equation's right side less the left, so a large positive one is a very unfavourable step. What isn't in square brackets is a gas. Each gas is the one written molecule, though some would condense or form dimers, as those of Al and Ga do strongly. Plane-wave PAW DFT, with no zero-point terms. Learned potentials proposed the structures, r²SCAN+rVV10 converged them, and any other method is a single point on those. RPBE has no dispersion term, so can put a state that dispersion binds, as it does a large adsorbed molecule, far too high. This sort missed our check against the temperatures at which chlorosilanes and TiCl₄ begin to etch fluoride powders, which tests only an order. Over 17 cases, the energy of an atom's whole removal from one flat face in r²SCAN+rVV10 put 28 of 38 like pairs (74%) in the measured order, where the mark was 75% and chance gives 50%. Those cases rest on seven slabs, and no other ligand or sort of surface was tested. With two or more ligands on the atom, one search alone can miss a far lower form. "], "members": [{"member": "1", "note": "[surface] + SiCl₄ → [vacancy] + GaF₂Cl + SiFCl₃. In r²SCAN+rVV10 the vacancy can heal by 0.1 eV. Its own record lists a doubt.", "r²SCAN+rVV10": 2.14, "HSE06-D3(BJ)": 1.87, "rev-vdW-DF2": 1.57, "RPBE": 0.83, "ωB97M-V": 2.03}, {"member": "2", "note": "[surface] + 2 SiCl₄ → [vacancy] + GaFCl₂ + 2 SiFCl₃. In r²SCAN+rVV10 the vacancy can heal by 0.1 eV. Its own record lists a doubt.", "r²SCAN+rVV10": 1.22, "HSE06-D3(BJ)": 0.99, "rev-vdW-DF2": 0.73, "RPBE": 0.01, "ωB97M-V": 1.12}, {"member": "3", "note": "[surface] + 3 SiCl₄ → [vacancy] + GaCl₃ + 3 SiFCl₃. In r²SCAN+rVV10 the vacancy can heal by 0.1 eV. Its own record lists a doubt.", "r²SCAN+rVV10": 0.33, "HSE06-D3(BJ)": 0.13, "rev-vdW-DF2": -0.09, "RPBE": -0.78, "ωB97M-V": 0.23}], "agreement": {"margin": 0.03, "all methods but RPBE": {"on_each_member's_sign": {"agree": 2, "disagree": 1}, "on_each_pair's_order": {"agree": 3, "disagree": 0}}, "all methods": {"on_each_member's_sign": {"agree": 1, "disagree": 1, "too_close_to_tell": 1}, "on_each_pair's_order": {"agree": 3, "disagree": 0}}, "HSE06-D3(BJ) against r²SCAN+rVV10": {"on_each_member's_sign": {"agree": 3, "disagree": 0}, "on_each_pair's_order": {"agree": 3, "disagree": 0}, "mean_difference": -0.233, "mean_absolute_difference_as_percent_of_the_mean_size": 19.0, "mean_absolute_difference_in_changes_between_members_as_percent_of_their_mean_size": 3.9}, "rev-vdW-DF2 against r²SCAN+rVV10": {"on_each_member's_sign": {"agree": 2, "disagree": 1}, "on_each_pair's_order": {"agree": 3, "disagree": 0}, "mean_difference": -0.493, "mean_absolute_difference_as_percent_of_the_mean_size": 40.1, "mean_absolute_difference_in_changes_between_members_as_percent_of_their_mean_size": 8.3}, "ωB97M-V against r²SCAN+rVV10": {"on_each_member's_sign": {"agree": 3, "disagree": 0}, "on_each_pair's_order": {"agree": 3, "disagree": 0}, "mean_difference": -0.103, "mean_absolute_difference_as_percent_of_the_mean_size": 8.4, "mean_absolute_difference_in_changes_between_members_as_percent_of_their_mean_size": 0.6}, "RPBE against r²SCAN+rVV10": {"on_each_member's_sign": {"agree": 1, "disagree": 1, "too_close_to_tell": 1}, "on_each_pair's_order": {"agree": 3, "disagree": 0}, "mean_difference": -1.21, "mean_absolute_difference_as_percent_of_the_mean_size": 98.4, "mean_absolute_difference_in_changes_between_members_as_percent_of_their_mean_size": 11.0}}}]}